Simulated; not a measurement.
{"material": "amorphous SiO₂/largely crystalline HfO₂ with an oxide layer of 50% Dy and 50% Sr", "family": "dipole layers between amorphous silica and largely crystalline hafnia", "design": {"dopant": "Dy", "codopant": "Sr", "share": 50}, "added_cations_1e14_per_cm2": {"Dy": 3.63, "Sr": 3.63}, "method": "Learned potentials made this structure. NEP89 quenched the two films, and PET-MAD relaxed them, and then, with every mass set to 25 u, melted the middle of the stack at 5000 K, held it at 3200 K for 4.5 ps, cooled it to 1400 K in 9 ps and then to 100 K, and relaxed it. r²SCAN in our DFT code at 500 eV (PAW, Γ point, dipole correction) then relaxed it for up to 12 steps, towards 0.12 eV/Å. Atoms tagged 0 stayed where the potentials put them, and those tagged 2 moved as one body. The undoped stacks' and crystalline oxides' values were calculated beforehand in our DFT code, with the same PAW files. A threshold shift is the vacuum step of a blank, which is the same stack with a layer of HfO₂, less this stack's. The learned potential is poor for open 4f shells, so it melted Y in place of Dy, and only the DFT relaxation tells the two apart. There Dy is trivalent, with its 4f electrons held in the core, so their levels are left out of the gap.", "check_against_measurements": "This method missed its check: for six elements, differences between mean shifts were 0.32 V off, where 0.25 was allowed and predicting no change gives 0.44. That supports a large change's direction, and not its size. The other quantities are unchecked. Measured with Dy alone, in other stacks: about −0.25 V from a 1 nm cap, of which an unknown share reached the interface (Van Elshocht et al., Journal of Vacuum Science and Technology B 27, 209, 2009). Measured with Sr alone, in other stacks: the most negative of five caps of unknown dose (Kirsch et al., Applied Physics Letters, 2008), whose shifts were 0.25 to 0.6 V in size (Sivasubramani et al., VLSI Symposium 2007).", "limits": "There is no silicon channel, gate metal or fixed charge, and the layer was put at the interface by hand. The potentials have no explicit long-range electrostatics. PET-MAD's energies favour large dipoles more than r²SCAN's do, so it probably exaggerates differences between layers. The slab's free faces can set its gap. The melt's height is fixed by an assumed volume for each oxide, which the added thickness mostly repeats.", "note": "This is one small glass. Its step scatters from glass to glass by 0.6 to 1.2 V, depending on the layer, so only the mean of many is a prediction. A state's shares are as our DFT code divides it among the atoms, and another division would give other shares.", "caution": "Some of these results are doubtful; see the notes after them.", "zero_of_the_shifts": "The blank only adds HfO₂ to HfO₂, which should shift nothing, yet its vacuum step lies 0.26 ± 0.05 V from that of the stack with no layer, for an unknown cause. So the zero of these shifts is unsure by about that much, and those from the blank were mostly more negative than the measured ones.", "threshold_shift_of_all_cells_V": {"mean": -0.905, "standard_error": 0.085, "cells": 127, "mean_from_the_stack_with_no_layer": -0.65}, "r2SCAN": {"vacuum_step_hafnia_less_silica_eV": 0.031, "slab_gap_eV": 3.804, "highest_filled_state_shares": {"O": 0.95, "Si": 0.0, "Hf": 0.02, "Dy": 0.02, "Sr": 0.0}, "lowest_empty_state_shares": {"O": 0.66, "Si": 0.3, "Hf": 0.0, "Dy": 0.01, "Sr": 0.04}, "threshold_shift_V": -1.007, "largest_force_left_eV_per_angstrom": 0.074, "dopants": {"Dy": {"effective_coordination_number": 4.63, "oxygen_bond_angstrom": 2.229, "share_of_its_oxygens_on_Si": 0.61, "share_of_its_oxygens_on_Hf": 0.5}, "Sr": {"effective_coordination_number": 6.12, "oxygen_bond_angstrom": 2.537, "share_of_its_oxygens_on_Si": 0.62, "share_of_its_oxygens_on_Hf": 0.38}}, "Si_O_Si_bridges": 40, "oxygens_on_one_Si": 16, "O_O_bonds": 0}, "structure_from_the_learned_potentials": {"cell_angstrom": [10.5, 10.5, 29.0], "elements": "O O O O O O Si O Si Si Si O O O O O Si Si Si O O O O O O Si Si Si O O O Si O O O O Si O O O O Si O O O O Si Si O O Si Si O O Si O O O O O Si Si Si Si O O O Si O O O Si O O Hf O O Hf O Hf O O O Hf O Hf O O O O Hf O Hf Hf Hf Hf O O O O O O Hf O O O Hf O Hf O O O O Hf O O Hf Hf O O O Hf O O Hf O Hf O O O Hf Hf O O O Hf Hf O O O O Hf O O O O O Dy Sr Sr Sr O O O Dy O O O Dy Dy O Sr", "tags": "101110011011010001010010011000100001011110010000100011110011111001010101211122122221221112212111211211222111121122221212211221122111221221112221111111111111111111", "positions_angstrom": [[7.758, 2.325, 10.0], [5.072, 6.774, 6.374], [4.854, 6.186, 10.454], [8.368, 7.649, 10.102], [2.229, 6.335, 12.263], [7.881, 7.636, 6.036], [1.552, 8.604, 6.379], [6.233, 9.118, 10.776], [4.158, 4.947, 9.696], [4.148, 9.952, 6.211], [6.015, 9.262, 12.385], [8.355, 2.287, 15.181], [2.979, 3.093, 6.281], [6.906, 10.385, 13.182], [3.766, 5.393, 8.103], [9.77, 1.144, 8.468], [4.413, 2.364, 6.512], [9.949, 6.018, 16.985], [8.202, 1.289, 8.872], [3.034, 4.135, 10.435], [1.189, 4.68, 7.863], [5.832, 3.13, 6.204], [9.841, 0.157, 12.208], [2.469, 7.542, 7.243], [9.342, 5.638, 5.315], [0.909, 6.783, 11.472], [3.484, 0.391, 11.78], [9.357, 4.074, 5.762], [6.7, 7.83, 8.228], [0.802, 9.751, 7.242], [1.02, 6.587, 9.832], [0.252, 5.694, 8.724], [4.373, 0.968, 5.664], [9.897, 6.681, 7.723], [2.63, 5.498, 5.78], [10.218, 5.729, 11.958], [3.447, 0.871, 8.665], [7.73, 4.595, 11.202], [0.608, 9.944, 9.877], [5.652, 3.923, 9.683], [9.771, 3.163, 12.002], [7.42, 2.819, 6.484], [1.883, 1.278, 8.482], [6.321, 2.573, 12.1], [0.444, 3.66, 5.674], [4.423, 2.023, 8.101], [1.805, 4.212, 6.406], [0.62, 0.262, 8.482], [4.426, 9.776, 12.474], [3.784, 10.035, 7.804], [9.432, 7.019, 6.183], [6.34, 7.835, 6.65], [8.715, 7.019, 17.327], [9.723, 4.737, 9.613], [7.349, 8.744, 9.648], [8.681, 2.695, 17.875], [8.34, 2.939, 5.076], [7.462, 1.465, 7.417], [0.543, 5.892, 18.238], [3.785, 0.554, 10.203], [5.006, 2.646, 13.198], [9.407, 4.523, 11.244], [8.289, 3.388, 16.391], [3.541, 6.37, 6.829], [8.438, 3.956, 7.16], [7.803, 10.246, 9.208], [2.795, 9.296, 5.506], [6.72, 3.363, 10.741], [5.598, 9.187, 6.086], [6.076, 7.816, 13.092], [0.24, 7.899, 5.64], [0.538, 9.867, 11.507], [7.766, 3.088, 21.906], [4.553, 4.181, 13.265], [1.983, 6.685, 19.416], [6.328, 4.304, 19.355], [7.766, 10.089, 21.906], [3.928, 1.334, 22.403], [1.241, 1.169, 19.764], [1.262, 6.583, 23.498], [7.81, 1.336, 23.863], [10.294, 6.585, 22.104], [10.293, 3.085, 22.106], [7.868, 3.13, 19.831], [2.557, 4.834, 23.874], [1.263, 3.083, 23.499], [4.071, 2.834, 18.237], [1.094, 8.455, 19.694], [9.124, 1.39, 20.206], [7.81, 4.836, 23.861], [6.517, 3.083, 23.493], [2.87, 7.349, 17.707], [9.18, 4.834, 22.39], [2.558, 2.923, 19.673], [2.266, 3.566, 16.345], [4.648, 8.374, 18.127], [0.116, 1.334, 23.919], [0.786, 0.335, 16.941], [5.516, 1.801, 14.454], [5.37, 1.333, 23.924], [3.74, 8.277, 20.053], [5.114, 9.399, 16.195], [1.263, 10.083, 23.499], [0.116, 4.835, 23.92], [2.516, 6.587, 21.917], [6.591, 1.425, 19.958], [6.481, 0.283, 15.48], [1.25, 3.036, 18.058], [5.154, 1.048, 18.714], [10.292, 10.083, 22.107], [4.049, 6.894, 14.753], [3.739, 1.3, 20.302], [5.041, 10.084, 22.111], [6.516, 6.582, 23.492], [2.557, 1.337, 23.875], [5.369, 8.332, 23.924], [2.38, 6.747, 15.701], [9.18, 1.334, 22.391], [0.202, 6.892, 15.855], [2.515, 3.088, 21.916], [7.767, 6.588, 21.906], [5.316, 4.59, 17.683], [3.578, 4.99, 16.773], [2.558, 8.336, 23.872], [3.929, 8.333, 22.401], [8.769, 8.481, 20.324], [10.319, 1.378, 18.329], [5.37, 4.833, 23.924], [7.809, 8.335, 23.86], [9.108, 10.244, 18.166], [2.305, 9.953, 19.882], [7.919, 10.142, 19.774], [0.115, 8.332, 23.921], [5.041, 3.084, 22.111], [6.106, 9.529, 18.964], [6.517, 10.082, 23.493], [9.18, 8.334, 22.39], [6.841, 4.187, 16.478], [5.645, 6.646, 17.821], [1.788, 8.713, 15.419], [5.041, 6.583, 22.109], [3.928, 4.833, 22.402], [2.515, 10.09, 21.916], [2.973, 4.883, 19.941], [0.526, 8.292, 11.874], [8.023, 9.523, 15.573], [9.439, 4.577, 16.364], [4.391, 6.353, 12.633], [6.6, 7.333, 15.433], [1.963, 3.792, 12.594], [7.413, 5.756, 9.036], [3.754, 1.847, 12.473], [2.672, 2.014, 15.307], [6.239, 1.335, 17.117], [9.972, 8.998, 16.424], [3.489, 10.226, 18.17], [1.938, 0.044, 12.06], [1.681, 4.853, 15.017], [2.77, 10.457, 15.978], [8.485, 1.542, 12.988], [9.002, 4.664, 20.283], [7.673, 6.556, 19.499]]}, "structure_after_r2SCAN": {"cell_angstrom": [10.5, 10.5, 29.0], "elements": "O O O O O O Si O Si Si Si O O O O O Si Si Si O O O O O O Si Si Si O O O Si O O O O Si O O O O Si O O O O Si Si O O Si Si O O Si O O O O O Si Si Si Si O O O Si O O O Si O O Hf O O Hf O Hf O O O Hf O Hf O O O O Hf O Hf Hf Hf Hf O O O O O O Hf O O O Hf O Hf O O O O Hf O O Hf Hf O O O Hf O O Hf O Hf O O O Hf Hf O O O Hf Hf O O O O Hf O O O O O Dy Sr Sr Sr O O O Dy O O O Dy Dy O Sr", "tags": "101110011011010001010010011000100001011110010000100011110011111001010101211122122221221112212111211211222111121122221212211221122111221221112221111111111111111111", "positions_angstrom": [[7.768, 2.307, 10.015], [5.072, 6.774, 6.374], [5.026, 6.203, 10.324], [8.338, 7.701, 10.127], [2.162, 6.321, 12.303], [7.881, 7.636, 6.036], [1.552, 8.604, 6.379], [6.081, 9.123, 10.606], [4.248, 4.969, 9.65], [4.148, 9.952, 6.211], [5.922, 9.194, 12.222], [8.285, 2.239, 14.802], [2.979, 3.093, 6.281], [6.82, 10.352, 12.944], [3.766, 5.393, 8.103], [9.77, 1.144, 8.468], [4.413, 2.364, 6.512], [9.816, 5.914, 16.644], [8.202, 1.289, 8.872], [3.148, 4.244, 10.496], [1.189, 4.68, 7.863], [5.832, 3.13, 6.204], [9.798, 0.121, 12.082], [2.469, 7.542, 7.243], [9.342, 5.638, 5.315], [0.862, 6.758, 11.482], [3.436, 0.34, 11.728], [9.357, 4.074, 5.762], [6.7, 7.83, 8.228], [0.802, 9.751, 7.242], [1.022, 6.559, 9.842], [0.252, 5.694, 8.724], [4.373, 0.968, 5.664], [9.897, 6.681, 7.723], [2.63, 5.498, 5.78], [10.143, 5.73, 11.929], [3.447, 0.871, 8.665], [7.718, 4.564, 11.2], [0.631, 9.896, 9.833], [5.686, 3.901, 9.587], [9.803, 3.119, 11.874], [7.42, 2.819, 6.484], [1.883, 1.278, 8.482], [6.259, 2.553, 12.019], [0.444, 3.66, 5.674], [4.423, 2.023, 8.101], [1.805, 4.212, 6.406], [0.62, 0.262, 8.482], [4.342, 9.706, 12.425], [3.784, 10.035, 7.804], [9.432, 7.019, 6.183], [6.34, 7.835, 6.65], [8.554, 6.894, 16.938], [9.698, 4.743, 9.579], [7.309, 8.759, 9.615], [8.501, 2.622, 17.438], [8.34, 2.939, 5.076], [7.462, 1.465, 7.417], [0.358, 5.729, 17.909], [3.772, 0.473, 10.166], [4.933, 2.595, 13.096], [9.395, 4.5, 11.205], [8.155, 3.346, 15.985], [3.541, 6.37, 6.829], [8.438, 3.956, 7.16], [7.799, 10.256, 9.204], [2.795, 9.296, 5.506], [6.703, 3.356, 10.698], [5.598, 9.187, 6.086], [6.033, 7.732, 12.859], [0.24, 7.899, 5.64], [0.515, 9.826, 11.455], [7.49, 2.947, 21.404], [4.525, 4.129, 13.218], [1.815, 6.574, 19.032], [6.039, 4.112, 18.851], [7.489, 9.948, 21.405], [3.651, 1.194, 21.901], [1.001, 1.044, 19.315], [0.986, 6.443, 22.996], [7.533, 1.196, 23.362], [10.018, 6.445, 21.603], [10.017, 2.944, 21.605], [7.593, 2.973, 19.353], [2.28, 4.693, 23.373], [0.986, 2.943, 22.997], [3.81, 2.661, 17.681], [0.856, 8.342, 19.14], [8.866, 1.264, 19.717], [7.533, 4.695, 23.36], [6.24, 2.942, 22.991], [2.664, 7.188, 17.273], [8.903, 4.694, 21.889], [2.341, 2.795, 19.201], [2.053, 3.446, 15.962], [4.421, 8.227, 17.618], [-0.16, 1.193, 23.417], [0.63, 0.238, 16.512], [5.349, 1.678, 14.316], [5.094, 1.192, 23.422], [3.474, 8.141, 19.579], [4.977, 9.282, 15.809], [0.986, 9.942, 22.997], [-0.161, 4.694, 23.419], [2.24, 6.447, 21.415], [6.319, 1.266, 19.545], [6.371, 0.098, 15.181], [1.003, 2.932, 17.636], [4.934, 0.893, 18.254], [10.016, 9.943, 21.606], [4.046, 6.803, 14.547], [3.496, 1.164, 19.799], [4.764, 9.943, 21.61], [6.24, 6.442, 22.99], [2.281, 1.196, 23.374], [5.093, 8.192, 23.422], [2.244, 6.64, 15.267], [8.903, 1.194, 21.889], [0.101, 6.81, 15.558], [2.238, 2.948, 21.414], [7.491, 6.447, 21.404], [5.114, 4.456, 17.167], [3.358, 4.876, 16.347], [2.281, 8.196, 23.371], [3.652, 8.193, 21.9], [8.508, 8.338, 19.822], [10.1, 1.273, 17.893], [5.093, 4.693, 23.422], [7.532, 8.195, 23.359], [8.921, 10.133, 17.717], [2.062, 9.828, 19.373], [7.672, 9.998, 19.286], [-0.161, 8.192, 23.419], [4.764, 2.943, 21.61], [5.861, 9.366, 18.512], [6.24, 9.942, 22.991], [8.904, 8.193, 21.889], [6.705, 4.131, 15.996], [5.443, 6.492, 17.376], [1.703, 8.612, 14.97], [4.765, 6.442, 21.608], [3.651, 4.693, 21.901], [2.238, 9.949, 21.415], [2.825, 4.736, 19.505], [0.477, 8.268, 11.841], [7.916, 9.345, 15.23], [9.308, 4.511, 15.941], [4.338, 6.235, 12.487], [6.642, 7.142, 15.151], [1.865, 3.611, 12.501], [7.41, 5.8, 9.086], [3.718, 1.831, 12.298], [2.346, 1.977, 14.765], [6.2, 1.187, 16.794], [9.86, 8.886, 16.091], [3.264, 10.082, 17.672], [1.891, 0.023, 12.033], [1.479, 4.753, 14.65], [2.583, 10.406, 15.493], [8.408, 1.498, 12.756], [8.71, 4.518, 19.787], [7.396, 6.409, 19.04]]}, "notes_on_the_results": {"known_limit": "Where our DFT code holds a lanthanide's 4f shell in the core, it uses pslibrary's PAW files with an added f projector. That projector was set by agreement with VASP, so a repeat in VASP isn't wholly independent. "}, "run_times": ["melt and quench of 2 cells with the learned potential PET-MAD, 64 runs (162 atoms): 2,756 to 5,917 s each on 4 vCPUs (AMD EPYC, Intel Xeon).", "r²SCAN relaxation in our DFT code, 128 runs (162 atoms): 117 to 657 s each on 16 vCPUs (AMD EPYC, Intel Xeon).", "HSE06 single point in our DFT code, 3 runs (162 atoms): 577 to 1,061 s each on 16 vCPUs (AMD EPYC, Intel Xeon)."]}